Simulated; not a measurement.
{"formula": "BiScO4", "space_group": "P2/c", "property": "refractive index and optical absorption", "method": {"name": "r²SCAN by independent particles, moved to HSE06's gap, without excitons, local fields, phonons or spin–orbit coupling", "program": "dft", "known_error": "In our tests on 54 crystals with direct gaps over 1.2 eV, it missed the refractive index measured below the gap by 3% on average, while Abbe numbers were about a quarter too high, and absorption near the edge was often only half the measured."}, "notes": ["If p, d or f levels of Bi form a band edge, spin–orbit coupling mixes them, which can brighten a weak or forbidden transition, though not one that parity forbids, and can shrink the spread between polarisations.", "The onsets share the error of HSE06's gap. In our tests on 150 semiconductors to which it gave 1 to 4 eV, HSE06 missed the measured gap by 0.3 eV on average, and was up to about 1 eV too narrow in ionic ones.", "The remaining notes are on the crystal's structure and ground state.", "The gap in r²SCAN is typically 20 to 30% too narrow, by our tests."], "caution": "Some of these results are doubtful; see the notes after them.", "values": {"refractive_index_at_long_wavelengths": 2.21, "electronic_permittivity": 4.91, "refractive_index_at_589_nm": 2.34, "refractive_index_at_589_nm_by_polarisation": {"at 37° from c": 2.27, "along b": 2.33, "at 38° from a": 2.41}, "birefringence_at_long_wavelengths": 0.103, "birefringence_at_589_nm": 0.137, "abbe_number": null, "onset_of_direct_absorption_at_1_per_μm_eV": 2.81, "onset_above_band_gap_eV": 0.22, "onset_of_direct_absorption_at_10_per_μm_eV": 3.29, "direct_absorption_at_589_nm_per_μm": 0, "efficiency_of_an_ideal_solar_cell_0.5_μm_thick_by_direct_absorption_percent": 7.7}, "structure": {"cell": {"a": 4.903, "b": 5.804, "c": 5.324, "beta": 91.31}, "sites": [["Bi", "2e", 0, 0.1751, 0.25], ["Sc", "2f", 0.5, 0.6643, 0.25], ["O", "4g", 0.2291, 0.1057, 0.9253], ["O", "4g", 0.2723, 0.3964, 0.4205]], "relaxed_in": "r²SCAN", "starting_structure": "a calculated one from the Open Quantum Materials Database"}, "ground_state": {"method": "r²SCAN", "program": "dft", "energy_above_hull_meV_per_atom": 23, "magnetic_order": "none"}, "notes_on_the_results": {"notes": ["Every transition is moved up by 1.00 eV, which makes the least direct gap 2.61 eV, as in HSE06. The band gap in HSE06 is 2.58 eV, and without phonons nothing is absorbed between the two.", "The transition across r²SCAN's least direct gap, at Γ, is weak: its Kane energy 2|p|²/m is 0.42 eV, as a mean over polarisations. The first transition at that point whose mean Kane energy is 1 eV or more lies 0.38 eV higher.", "Some polarisation reaches 1 per μm at 2.63 eV, and at 3.01 eV all of them do, a spread of 0.38 eV. The first polarisation lies at 23° from a and the last along c, 64° apart.", "Up to 10 eV, the mean ε₂, smoothed, has peaks of 3.3 at 3.7 eV, 6.3 at 7.5 eV and 5.4 at 9.6 eV.", "The mean index rises by 0.1348 from 656 to 486 nm, for an Abbe number of 9.9, which doesn't count, since the crystal absorbs at or near those wavelengths.", "Sunlight (AM1.5G) offers 5.2 mA/cm² above the band gap of 2.58 eV, of which a film 500 nm thick on a mirror, with no reflection at its front, absorbs 3.7. With only the radiative loss of a perfect absorber with that gap, a film's efficiency would be 7.7%.", "Spin–orbit coupling, which is left out, widens the least direct gap by 0.05 eV, and may move the onsets by as much."]}, "run_times": {"this_property": ["HSE06 single point with band energies (12 atoms, 60 k-points, bands at 2 k-points): 19 s on 16 vCPUs (Intel Xeon).", "r²SCAN single point with independent-particle optics, 2 runs (12 atoms, 108 k-points): 12 s (1 k-point for the optics, 28 empty bands) and 7.9 min (45 empty bands) on 4 vCPUs (AMD EPYC).", "Together these used 37 vCPU-minutes."]}}